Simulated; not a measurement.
{"formula": "Bi2In2Te5", "space_group": "P-3m1", "property": "orbital make-up of the electronic states", "method": {"name": "r²SCAN+rVV10, with Löwdin's projections of the states", "program": "our DFT code", "known_error": "In our tests on 61 crystals, our DFT code and VASP agreed within 0.05 eV on a centre and 1 point on a share nine times in ten, but another choice of orbitals often changes a share by 10 to 60% of itself, and typically moves a centre by 0.1 eV, or by 0.3 for an early metal's d and 0.7 for a metal's p."}, "notes": ["Our DFT code projects the states on free atoms' orbitals, made orthogonal by Löwdin's method, and our own script averages over energy, so counts and shares are approximate.", "A shell's centre is the mean energy of the middle 80% of its filled states, over all its element's atoms, and its marks are the means around their 10% and 90% points. Its count includes its share of the bonds, so a formally empty shell has one too.", "Energies are from the Fermi level, and states are counted down to −17 eV. A shell may have gaps between its marks, so its centre is a mean and needn't be a level. Weight in a distant band can pull a mark far out, and the centre too.", "Densities of states are of both spins, and are converged to about 5%, except beside narrow peaks and in dips. Those at the Fermi level are averaged over about 0.1 eV, so beside a steep edge they take in its tail.", "The rest of the states lies in shells that aren't named, such as most elements' outer s, or in no orbital, as between the atoms.", "These states are calculated without spin–orbit coupling, which would split Bi 6p, In 5p and Te 5p."], "structure": {"cell": {"a": 4.334, "c": 17.967}, "sites": [["Bi", "2d", "1/3", "2/3", 0.1151], ["In", "2c", 0, 0, 0.3381], ["Te", "1a", 0, 0, 0], ["Te", "2d", "1/3", "2/3", 0.4174], ["Te", "2d", "1/3", "2/3", 0.7823]], "relaxed_in": "r²SCAN+rVV10", "starting_structure": "a calculated one from the Alexandria database"}, "values": {"filled_shells": {"Bi 6s": {"electrons_per_atom": 2.0, "centre_eV": -11.43, "lower_mark_eV": -13.5, "upper_mark_eV": -5.8}, "Bi 6p": {"electrons_per_atom": 2.7, "centre_eV": null, "lower_mark_eV": null, "upper_mark_eV": -1.0}, "In 5s": {"electrons_per_atom": 1.3, "centre_eV": -5.27, "lower_mark_eV": -9.5, "upper_mark_eV": -0.9}, "In 5p": {"electrons_per_atom": 1.7, "centre_eV": null, "lower_mark_eV": null, "upper_mark_eV": -1.1}, "Te 5s": {"electrons_per_atom": 1.8, "centre_eV": -11.43, "lower_mark_eV": -13.0, "upper_mark_eV": -7.7}, "Te 5p": {"electrons_per_atom": 4.3, "centre_eV": -3.01, "lower_mark_eV": -5.7, "upper_mark_eV": -1.3}}, "states_at_the_fermi_level_per_eV_per_atom": 0.46, "mean_states_per_eV_per_atom_in_ranges_from_the_fermi_level": {"−1.5 to 0 eV": 0.35, "−0.3 to 0 eV": 0.35, "0 to 0.3 eV": 0.46, "0 to 1.5 eV": 0.47}, "shares_at_the_fermi_level_percent": {"Te 5p": 37, "Bi 6p": 28, "In 5s": 16, "In 5p": 12, "Te 5s": 3, "Bi 6s": 1, "the rest": 3}, "states_at_the_fermi_level_per_eV_per_atom_of_its_element": {"Bi 6s": 0.015, "Bi 6p": 0.58, "In 5s": 0.33, "In 5p": 0.25, "Te 5s": 0.025, "Te 5p": 0.3}}, "ground_state": {"method": "r²SCAN+rVV10", "program": "our DFT code", "energy_above_hull_meV_per_atom": 74, "magnetic_order": "none"}, "notes_on_the_results": {"notes": ["Part of Bi 6p lies far down, among the s bands, which pull its lower mark down to −9.0 eV, and can pull its centre too, which comes out at −3.86 eV, so neither is given as a value.", "Part of In 5p lies far down, among the s bands, which pull its lower mark down to −11.7 eV, and can pull its centre too, which comes out at −4.65 eV, so neither is given as a value.", "Within 1.5 eV of the Fermi level the density of states, per eV and atom and averaged over about 0.1 eV, is highest (0.78) at −1.40 eV. Within 1.5 eV of the Fermi level it is lowest (0.063) at −0.75 eV."]}, "run_times": {"this_property": ["Our DFT code, r²SCAN+rVV10 single point with density of states (9 atoms, 300 k-points, 1,296-point k-mesh for the density of states): 16 s on 16 vCPUs (AMD EPYC)."]}}